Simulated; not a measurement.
{"material": "amorphous SiO₂/largely crystalline HfO₂ with an oxide layer of 75% In and 25% Ta", "family": "dipole layers between amorphous silica and largely crystalline hafnia", "design": {"dopant": "Ta", "codopant": "In", "share": 75}, "added_cations_1e14_per_cm2": {"In": 5.44, "Ta": 1.81}, "method": "Learned potentials made this structure. NEP89 quenched the two films, and PET-MAD relaxed them, and then, with every mass set to 25 u, melted the middle of the stack at 5000 K, held it at 3200 K for 4.5 ps, cooled it to 1400 K in 9 ps and then to 100 K, and relaxed it. r²SCAN at 500 eV (PAW, Γ point, dipole correction) then relaxed it for up to 12 steps, towards 0.12 eV/Å. Atoms tagged 0 stayed where the potentials put them, and those tagged 2 moved as one body. The undoped stacks' and crystalline oxides' values were calculated beforehand in the DFT code, with the same PAW files. A threshold shift is the vacuum step of a blank, which is the same stack with a layer of HfO₂, less this stack's.", "check_against_measurements": "This method missed its check: for six elements, differences between mean shifts were 0.32 V off, where 0.25 was allowed and predicting no change gives 0.44. That supports a large change's direction, and not its size. The other quantities are unchecked. No measured shift was compared for In.", "limits": "There is no silicon channel, gate metal or fixed charge, and the layer was put at the interface by hand. The potentials have no explicit long-range electrostatics. PET-MAD's energies favour large dipoles more than r²SCAN's do, so it probably exaggerates differences between layers. The slab's free faces can set its gap. The melt's height is fixed by an assumed volume for each oxide, which the added thickness mostly repeats.", "note": "This is one small glass. Its step scatters from glass to glass by 0.6 to 1.2 V, depending on the layer, so only the mean of many is a prediction. A state's shares are as the DFT code divides it among the atoms, and another division would give other shares.", "zero_of_the_shifts": "The blank only adds HfO₂ to HfO₂, which should shift nothing, yet its vacuum step lies 0.26 ± 0.05 V from that of the stack with no layer, for an unknown cause. So the zero of these shifts is unsure by about that much, and those from the blank were mostly more negative than the measured ones. This layer's mean shift is negative from the blank and positive from the stack with no layer, so the calculation doesn't show which way it moves a threshold.", "threshold_shift_of_all_cells_V": {"mean": -0.159, "standard_error": 0.066, "cells": 127, "mean_from_the_stack_with_no_layer": 0.106}, "r2SCAN": {"vacuum_step_hafnia_less_silica_eV": -0.972, "slab_gap_eV": 2.658, "highest_filled_state_shares": {"Si": 0.0, "O": 0.94, "Hf": 0.04, "In": 0.0, "Ta": 0.02}, "lowest_empty_state_shares": {"Si": 0.0, "O": 0.5, "Hf": 0.06, "In": 0.41, "Ta": 0.03}, "threshold_shift_V": -0.556, "largest_force_left_eV_per_angstrom": 0.061, "dopants": {"In": {"effective_coordination_number": 4.47, "oxygen_bond_angstrom": 2.111, "share_of_its_oxygens_on_Si": 0.3, "share_of_its_oxygens_on_Hf": 0.7}, "Ta": {"effective_coordination_number": 4.27, "oxygen_bond_angstrom": 1.898, "share_of_its_oxygens_on_Si": 0.0, "share_of_its_oxygens_on_Hf": 0.5}}, "Si_O_Si_bridges": 44, "oxygens_on_one_Si": 8, "O_O_bonds": 0}, "structure_from_the_learned_potentials": {"cell_angstrom": [10.5, 10.5, 29.0], "elements": "Si O O O O O O O O O Si O Si O O Si Si Si O O O O Si O O O O O Si O O Si O O O Si Si O O O O O O O O Si O Si O O Si Si Si O Si Si Si Si O O Si O O Si O O O Si O O Si O O O Hf Hf Hf O O Hf Hf O O O O Hf O O O Hf O O Hf O O O Hf O O Hf Hf Hf O Hf O O O O Hf O Hf O O O Hf Hf O O O O Hf O Hf O Hf O O O O Hf O O O O O O O Hf O O O O Hf Hf O O O In O In O O Ta O O O O In Ta O In O In In O O", "tags": "1011111110001011000010010010010011111100010010001011111110001100110001112112111111112222111212121212212112212222211121222121221212221121112112221111111111111111111111", "positions_angstrom": [[6.745, 4.412, 11.699], [1.604, 3.578, 8.496], [8.763, 1.591, 9.723], [2.994, 3.424, 10.754], [7.75, 5.666, 11.958], [8.103, 9.6, 9.583], [7.301, 0.434, 11.691], [5.971, 4.676, 10.269], [5.549, 9.418, 10.439], [5.848, 6.997, 8.859], [1.526, 3.075, 6.963], [8.261, 9.441, 5.232], [8.334, 1.637, 11.307], [1.726, 1.472, 6.898], [9.985, 6.943, 11.708], [0.879, 6.913, 10.854], [8.939, 3.014, 5.878], [4.393, 4.19, 6.905], [9.164, 0.213, 7.355], [5.529, 4.785, 5.846], [4.102, 1.124, 10.226], [5.599, 0.946, 6.06], [9.341, 0.075, 5.737], [2.014, 1.273, 11.912], [7.541, 5.536, 7.416], [2.897, 3.779, 6.299], [9.687, 6.347, 16.61], [0.413, 10.182, 5.475], [8.28, 0.438, 8.675], [1.329, 0.572, 14.494], [4.138, 5.215, 8.138], [7.196, 8.347, 5.864], [1.142, 5.399, 10.342], [7.606, 8.241, 11.701], [0.65, 0.146, 10.001], [0.593, 1.332, 11.134], [1.44, 9.373, 9.334], [4.662, 7.151, 12.89], [1.435, 9.415, 7.715], [3.192, 10.084, 5.827], [8.231, 4.339, 5.174], [9.744, 1.251, 12.075], [5.116, 2.912, 7.601], [6.744, 0.899, 8.39], [8.386, 6.734, 9.616], [7.1, 5.345, 5.856], [7.702, 2.66, 6.902], [7.386, 6.855, 8.36], [2.945, 9.309, 9.923], [7.171, 6.848, 5.176], [1.584, 3.873, 10.064], [4.962, 5.73, 9.472], [3.426, 1.987, 11.434], [7.615, 3.04, 11.648], [4.316, 10.126, 9.66], [8.438, 6.92, 11.225], [7.097, 9.543, 10.869], [1.708, 10.411, 6.459], [7.702, 8.119, 7.393], [9.097, 1.572, 5.086], [3.253, 4.57, 16.236], [2.077, 7.414, 11.81], [4.488, 10.1, 8.056], [6.295, 1.896, 7.198], [0.702, 7.973, 9.654], [0.455, 2.866, 10.624], [5.653, 8.899, 5.882], [4.717, 10.113, 6.447], [10.487, 3.394, 6.389], [2.778, 5.333, 13.069], [3.408, 6.496, 12.111], [3.902, 6.166, 10.585], [4.7, 5.957, 23.914], [0.007, 9.398, 16.41], [5.701, 6.312, 14.382], [6.139, 9.46, 22.387], [10.353, 2.386, 18.567], [7.084, 9.66, 16.336], [6.281, 4.188, 18.218], [7.678, 0.888, 19.823], [2.637, 7.676, 19.802], [7.555, 6.036, 15.219], [4.045, 7.734, 18.116], [8.939, 2.622, 20.028], [2.259, 5.959, 23.862], [0.889, 2.459, 22.382], [9.951, 9.459, 23.914], [5.024, 0.71, 22.096], [6.405, 5.975, 20.251], [8.837, 4.422, 15.914], [8.99, 4.197, 17.975], [10.273, 7.709, 22.099], [5.224, 2.363, 18.118], [5.026, 7.708, 22.1], [3.585, 9.425, 20.059], [10.275, 4.21, 22.098], [0.176, 9.487, 18.452], [2.259, 2.459, 23.855], [6.559, 7.512, 17.974], [8.805, 4.207, 23.491], [6.142, 2.459, 22.392], [7.699, 4.212, 19.705], [9.951, 5.958, 23.913], [7.596, 7.64, 19.79], [1.155, 5.924, 20.269], [5.025, 4.208, 22.099], [2.3, 0.706, 21.9], [3.237, 9.395, 16.134], [0.89, 5.96, 22.388], [2.259, 9.462, 23.86], [3.552, 4.206, 23.488], [7.51, 2.462, 23.87], [7.553, 4.204, 21.907], [8.895, 5.943, 19.83], [2.475, 4.143, 19.743], [10.425, 5.984, 18.507], [7.552, 0.714, 21.907], [1.195, 2.429, 20.25], [7.552, 7.708, 21.906], [4.7, 9.458, 23.911], [3.553, 0.707, 23.485], [9.101, 8.187, 18.56], [6.139, 5.958, 22.389], [2.824, 3.264, 15.338], [3.554, 7.707, 23.489], [7.509, 9.462, 23.86], [6.867, 9.511, 20.176], [2.302, 4.21, 21.901], [1.062, 9.468, 20.277], [8.804, 7.708, 23.49], [9.953, 2.457, 23.911], [10.273, 0.708, 22.096], [6.332, 2.455, 20.237], [9.387, 0.468, 18.857], [4.7, 2.456, 23.914], [4.836, 0.182, 17.95], [3.687, 2.356, 19.529], [2.641, 0.617, 19.835], [7.51, 5.96, 23.862], [1.4, 0.72, 18.225], [10.002, 2.351, 16.532], [2.302, 7.708, 21.905], [0.89, 9.459, 22.386], [8.805, 0.708, 23.49], [1.228, 7.656, 18.341], [3.623, 5.842, 19.869], [1.197, 7.99, 14.29], [5.145, 5.907, 18.449], [5.847, 4.504, 13.066], [1.285, 5.946, 14.367], [5.386, 7.856, 15.545], [7.682, 2.998, 15.122], [4.929, 9.011, 17.045], [5.309, 2.04, 16.077], [4.418, 2.049, 12.668], [4.69, 4.979, 15.494], [3.713, 4.162, 17.754], [0.926, 2.475, 15.083], [1.523, 9.448, 15.334], [1.008, 4.19, 18.352], [8.136, 7.794, 16.494], [10.465, 4.341, 14.651], [4.922, 3.037, 14.33], [7.352, 1.201, 16.022], [2.211, 5.762, 16.202], [7.121, 1.603, 18.03]]}, "structure_after_r2SCAN": {"cell_angstrom": [10.5, 10.5, 29.0], "elements": "Si O O O O O O O O O Si O Si O O Si Si Si O O O O Si O O O O O Si O O Si O O O Si Si O O O O O O O O Si O Si O O Si Si Si O Si Si Si Si O O Si O O Si O O O Si O O Si O O O Hf Hf Hf O O Hf Hf O O O O Hf O O O Hf O O Hf O O O Hf O O Hf Hf Hf O Hf O O O O Hf O Hf O O O Hf Hf O O O O Hf O Hf O Hf O O O O Hf O O O O O O O Hf O O O O Hf Hf O O O In O In O O Ta O O O O In Ta O In O In In O O", "tags": "1011111110001011000010010010010011111100010010001011111110001100110001112112111111112222111212121212212112212222211121222121221212221121112112221111111111111111111111", "positions_angstrom": [[6.723, 4.403, 11.656], [1.604, 3.578, 8.496], [8.76, 1.596, 9.714], [2.968, 3.463, 10.736], [7.702, 5.674, 11.948], [8.091, 9.604, 9.583], [7.308, 0.437, 11.691], [5.974, 4.665, 10.219], [5.525, 9.452, 10.448], [5.848, 6.997, 8.859], [1.526, 3.075, 6.963], [8.261, 9.441, 5.232], [8.329, 1.644, 11.295], [1.726, 1.472, 6.898], [9.962, 6.927, 11.714], [0.843, 6.942, 10.833], [8.939, 3.014, 5.878], [4.393, 4.19, 6.905], [9.164, 0.213, 7.355], [5.529, 4.785, 5.846], [4.077, 1.17, 10.139], [5.599, 0.946, 6.06], [9.341, 0.075, 5.737], [2.0, 1.299, 11.836], [7.541, 5.536, 7.416], [2.897, 3.779, 6.299], [9.683, 6.288, 16.427], [0.413, 10.182, 5.475], [8.28, 0.438, 8.675], [1.312, 0.536, 14.309], [4.138, 5.215, 8.138], [7.196, 8.347, 5.864], [1.112, 5.446, 10.277], [7.586, 8.245, 11.688], [0.621, 0.207, 9.938], [0.572, 1.376, 11.085], [1.416, 9.408, 9.332], [4.641, 7.149, 12.813], [1.435, 9.415, 7.715], [3.192, 10.084, 5.827], [8.231, 4.339, 5.174], [9.746, 1.274, 12.055], [5.116, 2.912, 7.601], [6.744, 0.899, 8.39], [8.384, 6.732, 9.615], [7.1, 5.345, 5.856], [7.702, 2.66, 6.902], [7.386, 6.855, 8.36], [2.915, 9.349, 9.931], [7.171, 6.848, 5.176], [1.562, 3.915, 10.052], [4.959, 5.731, 9.457], [3.409, 2.008, 11.365], [7.619, 3.051, 11.618], [4.294, 10.148, 9.652], [8.416, 6.919, 11.224], [7.079, 9.553, 10.864], [1.708, 10.411, 6.459], [7.702, 8.119, 7.393], [9.097, 1.572, 5.086], [3.186, 4.522, 16.133], [2.068, 7.436, 11.747], [4.488, 10.1, 8.056], [6.295, 1.896, 7.198], [0.633, 8.04, 9.676], [0.42, 2.926, 10.621], [5.653, 8.899, 5.882], [4.717, 10.113, 6.447], [10.487, 3.394, 6.389], [2.725, 5.339, 13.013], [3.375, 6.495, 12.065], [3.881, 6.154, 10.549], [4.708, 5.915, 23.766], [0.05, 9.396, 16.272], [5.654, 6.262, 14.29], [6.147, 9.418, 22.239], [10.344, 2.324, 18.417], [7.018, 9.596, 16.219], [6.26, 4.151, 18.071], [7.666, 0.838, 19.671], [2.616, 7.632, 19.656], [7.501, 5.946, 15.117], [4.013, 7.691, 17.981], [8.927, 2.576, 19.871], [2.267, 5.917, 23.714], [0.897, 2.417, 22.234], [9.959, 9.417, 23.766], [5.032, 0.668, 21.948], [6.399, 5.933, 20.102], [8.801, 4.331, 15.771], [8.967, 4.146, 17.819], [10.281, 7.667, 21.951], [5.201, 2.331, 18.007], [5.034, 7.666, 21.952], [3.564, 9.377, 19.91], [10.283, 4.168, 21.95], [0.155, 9.444, 18.296], [2.267, 2.417, 23.707], [6.528, 7.469, 17.848], [8.813, 4.166, 23.343], [6.15, 2.417, 22.244], [7.694, 4.166, 19.551], [9.959, 5.916, 23.765], [7.588, 7.595, 19.644], [1.135, 5.877, 20.109], [5.033, 4.166, 21.951], [2.308, 0.665, 21.752], [3.251, 9.383, 16.004], [0.898, 5.918, 22.24], [2.267, 9.421, 23.712], [3.561, 4.164, 23.34], [7.518, 2.42, 23.722], [7.561, 4.162, 21.759], [8.887, 5.906, 19.649], [2.456, 4.096, 19.606], [10.427, 5.925, 18.336], [7.56, 0.672, 21.759], [1.18, 2.381, 20.103], [7.56, 7.667, 21.758], [4.708, 9.416, 23.763], [3.561, 0.665, 23.337], [9.062, 8.16, 18.38], [6.147, 5.916, 22.241], [2.782, 3.214, 15.228], [3.562, 7.665, 23.341], [7.517, 9.42, 23.712], [6.86, 9.462, 20.036], [2.311, 4.168, 21.753], [1.048, 9.43, 20.122], [8.812, 7.666, 23.342], [9.961, 2.415, 23.763], [10.281, 0.666, 21.948], [6.325, 2.413, 20.083], [9.361, 0.416, 18.705], [4.708, 2.414, 23.766], [4.824, 0.141, 17.837], [3.672, 2.309, 19.411], [2.623, 0.569, 19.69], [7.518, 5.918, 23.714], [1.376, 0.686, 18.077], [9.993, 2.326, 16.374], [2.31, 7.666, 21.757], [0.898, 9.417, 22.238], [8.813, 0.666, 23.342], [1.198, 7.611, 18.197], [3.608, 5.797, 19.737], [1.182, 7.968, 14.172], [5.12, 5.867, 18.308], [5.781, 4.466, 12.981], [1.187, 5.928, 14.297], [5.366, 7.804, 15.433], [7.646, 2.916, 14.971], [4.929, 8.975, 16.935], [5.272, 1.997, 15.973], [4.41, 2.016, 12.587], [4.618, 4.961, 15.403], [3.676, 4.107, 17.639], [0.891, 2.428, 14.89], [1.546, 9.437, 15.184], [0.992, 4.13, 18.211], [8.088, 7.719, 16.356], [10.409, 4.278, 14.471], [4.868, 3.006, 14.254], [7.291, 1.128, 15.889], [2.115, 5.69, 16.124], [7.108, 1.568, 17.886]]}, "run_times": ["melt and quench of 2 cells with the learned potential PET-MAD, 64 runs (166 atoms): 2,047 to 6,101 s each on 4 vCPUs (AMD EPYC, Intel Xeon).", "r²SCAN relaxation, 128 runs (166 atoms): 127 to 1,337 s each on 16 vCPUs (AMD EPYC, Intel Xeon).", "HSE06 single point, 4 runs (166 atoms): 655 to 1,292 s each on 16 vCPUs (AMD EPYC, Intel Xeon)."]}